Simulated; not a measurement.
{"formula": "CaCoRuAs2", "space_group": "I-4m2", "property": "optical response and colour of a metal", "method": {"name": "r²SCAN", "program": "dft", "known_error": "In our tests on 21 metals, its reflectance near 633 nm missed the measured one by 4 percentage points in the median, but by 19 to 28 in copper, TiN and AuAl₂, and in an earlier test by 38 in VN."}, "notes": ["The spectrum is that of independent particles, without local fields or spin–orbit coupling. The free electrons' damping isn't calculated, but taken as 0.1 eV. The transitions between bands are smeared by 0.1 eV, and their lifetimes, which would smooth peaks and dips, are left out.", "A reflectance is a flat surface's at normal incidence, and the colour is that of its mirror reflection in daylight. They and ε are means over polarisations. The film is free-standing and has that mean ε, and the sunlight is AM1.5G. The sphere is far smaller than the wavelength, and a value for a range is a mean over photon energy. The dip is the lowest clear local minimum from 390 to 750 nm, and its place is only rough.", "The lowest plasmon is taken as the first energy at which ε₁ rises through zero with an ε₂ under 2, or under 5 if that zero is sharp. The strongest peak of energy loss can lie far higher. Over 8 eV ε₁ often grazes zero, so the plasmon can be many eV wide, and another zero could have counted. Its energy hasn't been tested against measurement.", "The remaining notes are on the crystal's structure and ground state.", "r²SCAN puts the magnetic metals Cr, Fe and Co too low in energy beside many of their compounds, so one that has been made can seem unstable, most of all where that element is among its competing phases."], "structure": {"cell": {"a": 3.951, "c": 11.321}, "sites": [["Ca", "2a", 0, 0, 0], ["Co", "2c", 0, 0.5, 0.25], ["Ru", "2d", 0, 0.5, 0.75], ["As", "4e", 0, 0, 0.3646]], "relaxed_in": "r²SCAN", "starting_structure": "a calculated one, made by putting other elements into a structure from the Materials Project or the Crystallography Open Database and relaxing it with the learned potential PET-OMat"}, "values": {"unscreened_plasma_energy_of_free_electrons_eV": 3.76, "least_unscreened_plasma_energy_over_polarisations_eV": 3.69, "polarisation_of_plasmon_and_onset": "none, as they are those of the mean ε", "lowest_plasmon_eV": 18.96, "interband_onset_eV": null, "reflectance_percent": {"450 nm": 37, "550 nm": 49, "633 nm": 54, "650 nm": 54}, "permittivity_at_633_nm": {"ε1": -0.49, "ε2": 20}, "dip_in_reflectance": {"wavelength_nm": 720, "reflectance_percent": 50}, "interband_ε2": {"0.5 eV": 21, "0.75 eV": 27, "1 eV": 27, "1.25 eV": 21, "1.5 eV": 21, "2 eV": 18, "3 eV": 7.7, "5 eV": 9.6}, "plasmonic_quality_−ε1/ε2_at_633_nm": 0.02, "colour_CIELAB": {"L*": 76, "a*": -2, "b*": 11, "C*": 11}, "sunlight_absorbed_by_an_opaque_piece_percent": 48, "daylight_through_a_10_nm_film_percent": 28, "width_of_hyperbolic_range_eV": 0.0, "absorption_of_a_small_sphere_in_water_um2_per_um3": {"400 to 700 nm": 21, "700 to 1350 nm": 6.4}, "mean_interband_ε2_from_800_to_2500_nm": 24}, "ground_state": {"method": "r²SCAN", "program": "dft", "energy_above_hull_meV_per_atom": 52, "magnetic_order": "none"}, "notes_on_the_results": {"notes": ["The free electrons' plasma energy is 3.76 eV (3.8 across c and 3.7 along c). The mean ε₁ first rises through zero at 0.69 eV, but with an ε₂ of 31 that is too damped to count as a plasmon. The lowest zero that is sharp, or has little loss, is the plasmon at 18.96 eV.", "Up to 8 eV, the mean ε₂ of the transitions between bands has local peaks of 27 at 0.8 eV, 9.6 at 3.6 eV and 10 at 4.9 eV. It is already over 1 at 0.3 eV, the lowest energy that is looked at, so no onset is given. A clear window, in which it stays under 1 just above the plasmon, is looked for only where the plasmon lies under 5 eV.", "At 633 nm, by axis, ε is 0.96 + 25i across c and −3.4 + 8.3i along c. Depending on the polarisation, it reflects 57% across c and 50% along c, a contrast of 7 points.", "Between 0.5 and 5 eV, a small sphere of it in water absorbs with its most prominent peak at 3.12 eV, where its cross-section for each volume is 29 μm² per μm³ and ε is −0.75 + 8.2i for the polarisation that absorbs most. By 5 eV that cross-section has risen further, to 53. The sphere's plasmon needs ε₁ near −3.5 and a small ε₂.", "From 5.90 eV to 7.64 eV, ε₁ is negative for one polarisation and positive for another, and that is the widest of several such stretches. But to count as hyperbolic it has to be larger in size than ε₂ in both, and no such range is 0.05 eV wide. Within that stretch it comes nearest at 7.00 eV, where ε is 1.9 + 4.8i across c and −2.4 + 5.3i along c."]}, "run_times": {"this_property": ["r²SCAN single point with independent-particle optics (5 atoms, 800 k-points, 400-point k-mesh for the optics, 80 bands, k·p interpolation between the k-points): 66 s on 4 vCPUs (AMD EPYC)."]}}